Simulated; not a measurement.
{"formula": "Na2MnOsO6", "space_group": "I4/m", "property": "magnetocrystalline anisotropy and orbital moments", "method": {"name": "r²SCAN with spin–orbit coupling, by second variation with a local stand-in for r²SCAN's exchange–correlation kernel in the spins' response", "program": "dft", "known_error": "On 20 ferromagnetic metals in our tests, given their measured structures and orders, it had the measured easy direction for 15 and the anisotropy constant within a factor of two for 10, but another order can reverse its sign."}, "notes": ["The finest k-mesh has 2,744 points, with 71 empty bands and a smearing of 0.1 eV.", "An element's sites are numbered as they come in the structure.", "The remaining notes are on the crystal's structure and ground state.", "r²SCAN+U can choose the wrong magnetic order, or give one to a crystal that really has none."], "caution": "The crystal's structure or ground state is in some doubt; see the notes after the results.", "structure": {"cell": {"a": 5.202, "c": 8.065}, "sites": [["Na", "4d", 0, 0.5, 0.25], ["Mn", "2a", 0, 0, 0], ["Os", "2b", 0, 0, 0.5], ["O", "4e", 0, 0, 0.2704], ["O", "8h", 0.1895, 0.3147, 0]], "relaxed_in": "r²SCAN+U (U = 1.7 eV on Mn)", "starting_structure": "a calculated one from the Open Quantum Materials Database"}, "values": {"anisotropy_constant_MJ_per_m3": null}, "ground_state": {"method": "r²SCAN+U", "program": "dft", "energy_above_hull_meV_per_atom": 52, "magnetic_order": "ferromagnetic"}, "notes_on_the_results": {"notes": ["None of the figures below is given as a value, since it is an oxide or a halide that comes out as a metal, which is often false and then spoils the anisotropy.", "Spin–orbit coupling is added to the collinear state by second variation. In r²SCAN the spin moments within atomic spheres are Mn 3.11, Os −0.23, O1 0.04 μB. This calculation leaves out the U, so its moments and gap differ from the ground state's. The net spin moment gives μ₀M = 0.35 T.", "The easy axis comes out as c. Spins at right angles to it, along a, cost 3.98 meV per magnetic atom more, so K = 5.84 MJ/m³, to within about 0.57 from the k-points and their smearing.", "Orbital moments within atomic spheres, in second variation, with the spins along c and then along a, and positive where parallel to the atom's spin: Mn 0.009 and 0.013; Os −0.102 and −0.079; O1 0.023 and −0.004 μB.", "The remaining notes are on the crystal's structure and ground state.", "The crystal comes out as a metal with its U, which suits insulators: a U favours moments, and an order of charges or orbitals that would open a gap can be missed."]}, "run_times": {"this_property": ["r²SCAN single point with force-theorem magnetic anisotropy, 2 runs (10 atoms, 7×7×7 k-mesh, spin-polarised): 11 s and 31 s (14×14×14 k-mesh for the non-self-consistent bands) on 16 vCPUs (AMD EPYC).", "pymatgen, Ewald sums of magnetic dipoles: 1 s on 4 vCPUs (Intel Xeon).", "Together these used 11 vCPU-minutes."]}}